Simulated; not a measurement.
{"formula": "LiSr3AuO6", "space_group": "R-3c", "property": "refractive index and optical absorption", "method": {"name": "r²SCAN by independent particles, moved to HSE06's gap, without excitons, local fields, phonons or spin–orbit coupling", "program": "dft", "known_error": "In our tests on 54 crystals with direct gaps over 1.2 eV, it missed the refractive index measured below the gap by 3% on average, while Abbe numbers were about a quarter too high, and absorption near the edge was often only half the measured."}, "notes": ["If p, d or f levels of Au form a band edge, spin–orbit coupling mixes them, which can brighten a weak or forbidden transition, though not one that parity forbids.", "If this gap lies between the filled and the empty d levels of Au, excitations within that shell can absorb light far below it.", "The onsets share the error of HSE06's gap. In our one test on a compound with trivalent Cu, Ag or Au, the mixed-valent AgO, HSE06's gap was a few tenths of an eV narrower than the measured one, though it often overstates other metals' gaps between d levels.", "The remaining notes are on the crystal's structure and ground state.", "In our tests on compounds of Rh, Ir, Pd, Pt or Au with oxygen or a halogen, the gap in r²SCAN was typically 30 to 50% narrower than HSE06's, which may itself be too wide."], "values": {"refractive_index_at_long_wavelengths": 2.09, "electronic_permittivity": 4.38, "refractive_index_at_589_nm": 2.17, "refractive_index_at_589_nm_by_polarisation": {"across c": 2.16, "along c": 2.2}, "birefringence_at_long_wavelengths": 0.031, "birefringence_at_589_nm": 0.038, "abbe_number": 18, "onset_of_direct_absorption_at_1_per_μm_eV": 4.0, "onset_above_band_gap_eV": 0.22, "onset_of_direct_absorption_at_10_per_μm_eV": 4.21, "direct_absorption_at_589_nm_per_μm": 0, "efficiency_of_an_ideal_solar_cell_0.5_μm_thick_by_direct_absorption_percent": 0.0}, "structure": {"cell": {"a": 9.657, "c": 11.214}, "sites": [["Li", "6a", 0, 0, 0.25], ["Sr", "18e", 0.3597, 0, 0.25], ["Au", "6b", 0, 0, 0], ["O", "36f", 0.0225, 0.1768, 0.3927]], "relaxed_in": "r²SCAN", "starting_structure": "a calculated one from the Open Quantum Materials Database"}, "ground_state": {"method": "r²SCAN", "program": "dft", "energy_above_hull_meV_per_atom": 0, "magnetic_order": "none"}, "notes_on_the_results": {"notes": ["Every transition is moved up by 1.27 eV, which makes the least direct gap 3.83 eV, as in HSE06. The band gap in HSE06 is 3.78 eV, and without phonons nothing is absorbed between the two.", "The transition across r²SCAN's least direct gap, at Γ, is forbidden or nearly so: its Kane energy 2|p|²/m is under 0.01 eV. The first transition at that point whose mean Kane energy is 1 eV or more lies 0.63 eV higher.", "The polarisations' onsets lie close together: their spread, from where one reaches 1 per μm to where all do, is 0.02 eV.", "Up to 11 eV, the mean ε₂, smoothed by 0.1 eV, has peaks of 6.8 at 4.9 eV and 11 at 6.7 eV.", "In hindsight, the test on AgO probably shows no error of HSE06's."]}, "run_times": {"this_property": ["HSE06 single point (22 atoms, 32 k-points): 16 s on 16 vCPUs (AMD EPYC).", "r²SCAN single point with independent-particle optics (22 atoms, 54 k-points, 184 bands, k·p interpolation between the k-points): 65 s on 4 vCPUs (AMD EPYC).", "r²SCAN single point with independent-particle optics (22 atoms, 54 k-points, 1 k-point for the optics, 65 empty bands): 23 s on 4 vCPUs (AMD EPYC).", "Together these used 10 vCPU-minutes."]}}